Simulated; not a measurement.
{"formula": "KAu", "space_group": "Pm-3m", "property": "orbital make-up of the electronic states", "method": {"name": "r²SCAN, with Löwdin's projections of the states", "program": "our DFT code", "known_error": "In our tests on 61 crystals, our DFT code and VASP agreed within 0.05 eV on a centre and 1 point on a share nine times in ten, but another choice of orbitals often changes a share by 10 to 60% of itself, and typically moves a centre by 0.1 eV, or by 0.3 for an early metal's d and 0.7 for a metal's p."}, "notes": ["Our DFT code projects the states on free atoms' orbitals, made orthogonal by Löwdin's method, and our own script averages over energy, so counts and shares are approximate.", "A shell's centre is the mean energy of the middle 80% of its filled states, over all its element's atoms, and its marks are the means around their 10% and 90% points. Its count includes its share of the bonds, so a formally empty shell has one too.", "Energies are from the Fermi level, and states are counted down to −12 eV, or −17 for K 3p. A shell may have gaps between its marks, so its centre is a mean and needn't be a level. Weight in a distant band can pull a mark far out, and the centre too.", "Densities of states are of both spins, and are converged to about 5%, except beside narrow peaks and in dips. Those at the Fermi level are averaged over about 0.1 eV, so beside a steep edge they take in its tail.", "The empty d shell of K isn't projected on, though those of Ca, Sr and Ba are. So the other atoms' figures take in part of that weight, and can read up to about a fifth higher than they would beside one of those three.", "These states are calculated without spin–orbit coupling, which would split Au 5d."], "caution": "Some of these results are doubtful; see the notes after them.", "values": {"filled_shells": {"K 3p": {"electrons_per_atom": 6.0, "centre_eV": -14.7, "lower_mark_eV": -14.8, "upper_mark_eV": -14.6}, "Au 5d": {"electrons_per_atom": 9.9, "centre_eV": -3.29, "lower_mark_eV": -3.6, "upper_mark_eV": -3.0}}, "states_at_the_fermi_level_per_eV_per_atom": 0.018, "mean_states_per_eV_per_atom_in_ranges_from_the_fermi_level": {"−1.5 to 0 eV": 0.079, "−0.3 to 0 eV": 0.009, "0 to 0.3 eV": 0.04, "0 to 1.5 eV": 0.17}, "shares_at_the_fermi_level_percent": {"the rest": 100}, "states_at_the_fermi_level_per_eV_per_atom_of_its_element": {"Au 5d": 0.0}}, "structure": {"cell": {"a": 3.925}, "sites": [["K", "1a", 0, 0, 0], ["Au", "1b", 0.5, 0.5, 0.5]], "relaxed_in": "r²SCAN", "starting_structure": "a calculated one, made by putting other elements into a structure from the Materials Project or the Crystallography Open Database and relaxing it with the learned potential PET-OMat"}, "ground_state": {"method": "r²SCAN", "program": "our DFT code", "energy_above_hull_meV_per_atom": 32, "magnetic_order": "none"}, "notes_on_the_results": {"notes": ["Within 1.5 eV of the Fermi level the density of states, per eV and atom and averaged over about 0.1 eV, is highest (0.36) at the lower end of that range. Within 1.5 eV of the Fermi level it is lowest (0.007) at −0.05 eV.", "The rest of the states lies in shells that aren't named, such as most elements' outer s, or in no orbital, as between the atoms. At the Fermi level it is so large that the named shells are a poor description. Most metals' empty p shells aren't projected on, so their neighbours' counts and shares take in part of that weight.", "The remaining notes are on the crystal's structure and ground state.", "The crystal lies 32 meV per atom above another structure of this formula, one from Alexandria in space group Cmcm.", "The ground state's bands, in r²SCAN, touch or overlap only slightly, and that functional can close a real gap."]}, "run_times": {"this_property": ["Our DFT code, r²SCAN single point with density of states (2 atoms, 9×9×9 k-mesh, 17×17×17 k-mesh for the density of states): 5 s on 4 vCPUs (Intel Xeon)."]}}